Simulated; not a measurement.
{"formula": "Zr6CuBi2", "space_group": "P-62m", "property": "surface energy and work function", "of": {"face": "(1 1 -2 0)", "terminations": ["Zr, with 2 Zr at 0.30 Å beneath it as cut", "2 Zr, with CuBi2 at 0.93 Å beneath it as cut"]}, "method": {"name": "r²SCAN on a slab", "program": "dft", "known_error": "In our r²SCAN tests, work functions were 0.2 eV too low on average and up to 0.7 (37 faces of 16 crystals), and five elements' mean surface energies within 21% of measurement; compounds' are untested."}, "notes": ["The surface stress is rough: in our test on one face of a metal, it went from 0.8 to 1.9 N/m with the mesh and the thickness.", "The cut breaks 19.4 Zr–Zr (3.31 to 3.44 Å), 15.5 Zr–Bi (3.06 Å) and 1.9 Zr–Cu (3.10 Å) bonds per nm², for the two new faces together.", "The slab's two sides differ, so its energy and stress are their means, and any pair of numbers is in the order of the terminations.", "The slab is bare and stoichiometric. A learned potential (PET-OMat) chose its cut and starting positions, from which r²SCAN relaxed it, with its middle held. A reconstruction may have been missed, and no other thickness was tried.", "The values leave out spin–orbit coupling."], "structure": {"cell": {"a": 7.82, "c": 3.814}, "sites": [["Zr", "3f", 0.3965, 0, 0], ["Zr", "3g", 0.7632, 0, 0.5], ["Cu", "1a", 0, 0, 0], ["Bi", "2d", "1/3", "2/3", 0.5]], "relaxed_in": "r²SCAN", "starting_structure": "a calculated one from the Materials Project", "slab": {"atoms": 27, "thickness_A": 11.7, "surface_cell": {"a": 3.81, "b": 13.55, "gamma": 90.0}}}, "values": {"mean_surface_energy_J_per_m2": 1.45, "work_function_eV": [3.67, 3.28], "mean_tensile_surface_stress_averaged_over_directions_N_per_m": 0.8, "outer_atoms_move_out_from_slab_middle_A": [{"Zr": 0.06}, {"Zr": -0.18}]}, "ground_state": {"method": "r²SCAN", "program": "dft", "energy_above_hull_meV_per_atom": 0, "magnetic_order": "none"}, "run_times": {"this_property": ["The learned potential PET-OMat, first guess at the structure, which DFT may not use (9 atoms): 11 s on 4 vCPUs (AMD EPYC).", "The learned potential PET-OMat, screening and relaxations of candidate slabs, 3 runs (at most 112 atoms): from 39 s (1 face) to 3.4 min (9 faces) on 16 vCPUs (AMD EPYC), summing to 4.8 min.", "r²SCAN relaxation in a fixed cell, 3 runs (cell with vacuum): from 23 s (27 atoms, 25 k-points, 7 steps) to 44 s (27 atoms, 30 k-points, 5 steps) on 16 vCPUs (AMD EPYC), summing to 1.8 min.", "r²SCAN single point, 3 runs (cell with vacuum): from 33 s (27 atoms, 49 k-points) to 43 s (27 atoms, 60 k-points) on 16 vCPUs (AMD EPYC), summing to 1.9 min.", "r²SCAN single point, 3 runs (9 atoms): from 33 s (833 k-points) to 1.9 min (1,050 k-points) on 4 vCPUs (AMD EPYC), summing to 4.2 min.", "Together these used 2.6 vCPU-hours.", "These runs were for 3 cuts of its faces together."]}}